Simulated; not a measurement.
{"formula": "Mg11Mn2O13", "space_group": "Immm", "property": "Bader charges", "method": {"name": "r²SCAN+U (U = 1.7 eV on Mn), with Bader's analysis of the density", "program": "our DFT code", "known_error": "In our tests on over 100 crystals, our DFT code's and VASP's mean charges of an element differed by 0.01 e in the median, and by about 0.3 e at most, in perchlorates, where our DFT code's match a calculation with all the electrons."}, "notes": ["Sites are numbered by element in the order of the structure's list, and are given only where an element's atoms differ by 0.05 e or more.", "A Bader charge is not an oxidation state: in a salt it's usually smaller, and in an alloy it also counts how the atoms share the space.", "Our own script averages the atoms' charges, and gives any maximum of the density on a bond between two like atoms of a non-metal or metalloid to those atoms.", "The remaining notes are on the crystal's structure and ground state.", "In our tests on oxides of divalent Mn or Ni, the gap in r²SCAN with a U was mostly too narrow, by up to 1.8 eV.", "r²SCAN+U can choose the wrong magnetic order, or give one to a crystal that really has none."], "structure": {"cell": {"a": 2.995, "b": 4.248, "c": 39.133}, "sites": [["Mg", "2a", 0, 0, 0], ["Mg", "4i", 0, 0, 0.0755], ["Mg", "4i", 0, 0, 0.2314], ["Mg", "4i", 0, 0, 0.3072], ["Mg", "4i", 0, 0, 0.3861], ["Mg", "4i", 0, 0, 0.4621], ["Mn", "4i", 0, 0, 0.1534], ["O", "2d", 0.5, 0, 0.5], ["O", "4j", 0.5, 0, 0.0377], ["O", "4j", 0.5, 0, 0.1123], ["O", "4j", 0.5, 0, 0.1946], ["O", "4j", 0.5, 0, 0.2695], ["O", "4j", 0.5, 0, 0.3467], ["O", "4j", 0.5, 0, 0.4239]], "relaxed_in": "r²SCAN+U (U = 1.7 eV on Mn)", "starting_structure": "a calculated one from the Materials Project"}, "values": {"mean_charges_e": {"Mg": 1.74, "Mn": 1.46, "O": -1.7}, "charges_of_unlike_sites_e": {"O1": -1.74, "O2": -1.74, "O3": -1.66, "O4": -1.66, "O5": -1.74, "O6": -1.65, "O7": -1.74}, "mean_basin_volumes_Å3": {"Mg": 4.5, "Mn": 9.1, "O": 13.9}}, "ground_state": {"method": "r²SCAN+U", "program": "our DFT code", "energy_above_hull_meV_per_atom": 13, "magnetic_order": "antiferromagnetic"}, "run_times": {"this_property": ["Our DFT code, r²SCAN+U single point with Bader charges (52 atoms, 108 k-points, spin-polarised): 73 s on 16 vCPUs (AMD EPYC)."]}}